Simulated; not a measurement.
{"formula": "La8CoRu2", "space_group": "C2/m", "property": "optical response and colour of a metal", "method": {"name": "r²SCAN", "program": "our DFT code", "known_error": "In our tests on 21 metals, its reflectance near 633 nm missed the measured one by 4 percentage points in the median, but by 19 to 28 in copper, TiN and AuAl₂, and in an earlier test by 38 in VN."}, "notes": ["The spectrum is that of independent particles, without local fields or spin–orbit coupling. The free electrons' damping isn't calculated, but taken as 0.1 eV. The transitions between bands are smeared by 0.1 eV, and their lifetimes, which would smooth peaks and dips, are left out.", "A reflectance is a flat surface's at normal incidence, and the colour is that of its mirror reflection in daylight. They and ε are means over polarisations. The film is free-standing and has that mean ε, and the sunlight is AM1.5G. The sphere is far smaller than the wavelength, and a value for a range is a mean over photon energy.", "r²SCAN misplaces the f levels of La, so the transitions from or to them are unreliable.", "The lowest plasmon is taken as the first energy at which ε₁ rises through zero with an ε₂ under 2, or under 5 if that zero is sharp. The strongest peak of energy loss can lie far higher. Over 8 eV ε₁ often grazes zero, so the plasmon can be many eV wide, and another zero could have counted. Its energy hasn't been tested against measurement.", "The remaining notes are on the crystal's structure and ground state.", "r²SCAN puts the magnetic metals Cr, Fe and Co too low in energy beside many of their compounds, so one that has been made can seem unstable, most of all where that element is among its competing phases."], "structure": {"cell": {"a": 12.451, "b": 8.829, "c": 6.562, "beta": 102.94}, "sites": [["La", "4i", 0.155, 0, 0.7949], ["La", "4i", 0.4109, 0, 0.2291], ["La", "8j", 0.1282, 0.2068, 0.2876], ["Co", "2a", 0, 0, 0], ["Ru", "4i", 0.3183, 0, 0.6073]], "relaxed_in": "r²SCAN", "starting_structure": "a calculated one from the Alexandria database"}, "values": {"unscreened_plasma_energy_of_free_electrons_eV": 2.05, "least_unscreened_plasma_energy_over_polarisations_eV": 1.74, "polarisation_of_plasmon_and_onset": "in the direction in which the crystal conducts best", "lowest_plasmon_eV": 10.56, "interband_onset_eV": null, "reflectance_percent": {"450 nm": 54, "550 nm": 56, "633 nm": 60, "650 nm": 60}, "permittivity_at_633_nm": {"ε1": -5.6, "ε2": 21}, "interband_ε2": {"0.5 eV": 86, "0.75 eV": 56, "1 eV": 42, "1.25 eV": 31, "1.5 eV": 28, "2 eV": 20, "3 eV": 13, "5 eV": 5.5}, "plasmonic_quality_−ε1/ε2_at_633_nm": 0.26, "colour_CIELAB": {"L*": 80, "a*": 2, "b*": 3, "C*": 3}, "sunlight_absorbed_by_an_opaque_piece_percent": 39, "daylight_through_a_10_nm_film_percent": 25, "width_of_hyperbolic_range_eV": 0.0, "absorption_of_a_small_sphere_in_water_um2_per_um3": {"400 to 700 nm": 17, "700 to 1350 nm": 4.6}, "mean_interband_ε2_from_800_to_2500_nm": 45}, "ground_state": {"method": "r²SCAN", "program": "our DFT code", "energy_above_hull_meV_per_atom": 71, "magnetic_order": "none"}, "repeats": [{"of": "a metal's optical spectrum", "report": ["Where the record gives no value, any figure that this repeat has for it isn't a value either.", "Optical spectrum by independent particles, in VASP with r²SCAN, on the structure that r²SCAN relaxed in our DFT code, without local fields or spin–orbit coupling. It takes from our DFT code what the highest bands add to ε₁. The free electrons' damping isn't calculated, but taken as 0.1 eV. VASP smears the transitions by 0.25 eV, against 0.1 in our DFT code, so more of the lowest ones' absorption can show at 0.5 eV.", "The free electrons' plasma energy is 2.03 eV (2.3 at 30° from a, 2.0 along b and 1.7 at 43° from c). The plasmon is given for light polarised in the direction in which the crystal conducts best. That polarisation's ε₁ first rises through zero at 0.12 eV, but with an ε₂ of 278 that is too damped to count as a plasmon. The lowest zero that is sharp, or has little loss, is the plasmon at 10.59 eV.", "The transitions between bands give a mean ε₂ of 92 at 0.5 eV, 42 at 1 eV, 20 at 2 eV, 13 at 3 eV and 5.6 at 5 eV. For light polarised in the direction in which the crystal conducts best, their ε₂ is already over 1 at 0.3 eV, the lowest energy that is looked at, so no onset is given. A clear window, in which it stays under 1 just above the plasmon, is looked for only where the plasmon lies under 5 eV.", "At 633 nm (1.96 eV) the mean ε is −4.7 + 21i, so that −ε₁/ε₂ is 0.22, and a flat surface reflects 59%, as a mean over polarisations. With the polarisation, the reflectance runs from 57 to 62%, a contrast of 5 points.", "It reflects 54% at 450 nm, 57% at 550 nm and 60% at 650 nm. In daylight that is a lightness L* of 80, with a* = 1 (red is positive and green negative) and b* = 3 (yellow is positive and blue negative), for a chroma of 3.", "An opaque piece absorbs 40% of sunlight (AM1.5G), and a free film 10 nm thick, with its ε averaged over directions, would pass 24% of daylight.", "A sphere of it in water, far smaller than the wavelength, has a cross-section for absorption, in μm² for each μm³, of 17 from 400 to 700 nm and 4.6 from 700 to 1350 nm, as means over photon energy. It has no strong, clear peak between 0.5 and 5 eV, but rises to 95 by 5 eV. The sphere's plasmon needs ε₁ near −3.5 and a small ε₂.", "From 800 to 2500 nm the transitions between bands give a mean ε₂ of 47. Within that range their ε₂ is 92 at 0.5 eV, 59 at 0.75 eV, 42 at 1 eV, 32 at 1.25 eV and 28 at 1.5 eV.", "From 0.46 eV to 1.84 eV, ε₁ is negative for one polarisation and positive for another. But to count as hyperbolic it has to be larger in size than ε₂ in both, and no such range is 0.05 eV wide. Within that stretch it comes nearest at 1.24 eV, where ε is −9.9 + 37i along b and 7.3 + 27i at 35° from c.", "These values are from the mean of the spectra on several k-meshes, whose plasma energies are 2.0, 2.0 and 2.1 eV."]}], "notes_on_the_results": {"notes": ["The free electrons' plasma energy is 2.05 eV (2.4 at 31° from a, 2.0 along b and 1.7 at 44° from c). The plasmon is given for light polarised in the direction in which the crystal conducts best. With the transitions between bands, the lowest plasmon lies at 10.56 eV, where that polarisation's ε₁ rises through zero and ε₂, with the free electrons' part, is 0.58.", "For light polarised in the direction in which the crystal conducts best, the ε₂ of the transitions between bands is already over 1 at 0.3 eV, the lowest energy that is looked at, so no onset is given. A clear window, in which it stays under 1 just above the plasmon, is looked for only where the plasmon lies under 5 eV.", "At 633 nm, depending on the polarisation, the reflectance runs from 58 to 62%, a contrast of 4 points.", "The absorption of a small sphere of it in water has no strong, clear peak between 0.5 and 5 eV, but rises to 96 μm² per μm³ by 5 eV. The sphere's plasmon needs ε₁ near −3.5 and a small ε₂.", "From 0.3 eV, the lowest energy that is looked at, to 1.85 eV, ε₁ is negative for one polarisation and positive for another. But to count as hyperbolic it has to be larger in size than ε₂ in both, and no such range is 0.05 eV wide. Within that stretch it comes nearest at 1.30 eV, where ε is −10 + 33i along b and 8.1 + 26i at 32° from c."]}, "run_times": {"this_property": ["Our DFT code, r²SCAN single point with independent-particle optics (11 atoms, 180 k-points, 45-point k-mesh for the optics, 274 bands, k·p interpolation between the k-points): 90 s on 16 vCPUs (AMD EPYC)."]}}